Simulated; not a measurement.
{"formula": "Na4Al3Si3O12Cl", "space_group": "P-43n", "property": "piezoelectric response", "method": {"name": "r²SCAN, from the Berry phases and stresses of strained cells, the Born charges and the vibrations at Γ, at 0 K", "program": "dft", "known_error": "In our tests of r²SCAN on three crystals like wurtzite, d₃₃ was 2 to 20% from the measured one, and a soft crystal's coefficients, or those whose electrons' and atoms' parts largely cancel, can be much further off."}, "notes": ["The coefficients are the independent ones of one domain, in Voigt's notation, with x along a and y in the plane of a and b. e is for a held strain, and d for a free crystal. Both change sign in the inverted crystal.", "The remaining notes are on the crystal's structure and ground state.", "The gap in r²SCAN is typically 20 to 30% too narrow, by our tests."], "caution": "The crystal's structure or ground state is in some doubt; see the notes after the results.", "values": {"largest_longitudinal_e_C_per_m2": 0.28, "largest_longitudinal_d_pC_per_N": 3.9, "largest_shear_d_pC_per_N": 6.8, "size_of_hydrostatic_d_pC_per_N": 0.0, "largest_longitudinal_g_mV_m_per_N": 89.4, "largest_thickness_coupling_k2_percent": 1.7, "largest_shear_thickness_coupling_k2_percent": 3.8, "largest_clamped_film_e31f_C_per_m2": 0.24, "largest_harvesting_figure_GPa": 1.4, "e_C_per_m2": {"e14": 0.24}, "d_pC_per_N": {"d14": 6.8}, "elastic_constants_GPa": {"C11": 91.7, "C12": 43.1, "C44": 35.5}}, "structure": {"cell": {"a": 8.867}, "sites": [["Na", "8e", 0.1771, 0.1771, 0.1771], ["Al", "6c", 0.25, 0.5, 0], ["Si", "6d", 0.25, 0, 0.5], ["O", "24i", 0.0641, 0.3612, 0.649], ["Cl", "2a", 0, 0, 0]], "relaxed_in": "r²SCAN", "starting_structure": "a measured one from the Crystallography Open Database"}, "ground_state": {"method": "r²SCAN", "program": "dft", "energy_above_hull_meV_per_atom": 0, "magnetic_order": "none"}, "notes_on_the_results": {"notes": ["The longitudinal e is largest in size along [111], at +0.28 C/m². Of that, −0.14 comes from the electrons with the atoms held, and +0.42 from the atoms' shifts.", "A plate's most nearly longitudinal thickness vibration has a coupling k² of up to 1.7%, with the plate's normal along [111]. Along it, the static permittivity with the cell held is 4.8, and the stiffness against stretching is 107 GPa. A shear thickness vibration's k² is up to 3.8%, with the normal along [110]. Its motion is along (x, y, z) = (0.00, 0.00, 1.00), with an e of 0.24 C/m² in size and a stiffness at zero field of 35.5 GPa. The static permittivity along that normal is 4.8.", "In a film that its substrate holds in the plane, the transverse coefficient e₃₁,f, which is the charge on its faces for a stretch in the plane, is up to 0.24 C/m² in size, with the film's normal along (x, y, z) = (0.50, 0.50, 0.71). With that normal, e₃₁,f is −0.24 C/m² for a stretch along (x, y, z) = (0.71, −0.71, 0.00), against −0.17 for one across that. Of the −0.24, +0.12 comes from the electrons with the atoms held, and −0.36 from the atoms' shifts. The harvesting figure e₃₁,f²/ε is up to 1.4 GPa, with the normal along [001], where the film's relative permittivity is 4.8.", "In size, the largest longitudinal d is 3.9 pC/N, along [111]. The largest voltage coefficient g of a plate with electrodes on its faces, which is d over the free crystal's permittivity, both along its normal, is 89.4 mV m/N, along [111]. The largest shear coefficient of any cut is 6.8 pC/N in size, with the field along [001], and the shear in the plane normal to the field. The crystal isn't polar, so an equal pressure on all sides gives no polarisation.", "The remaining notes are on the crystal's structure and ground state.", "Learned potentials relaxed some other structures of this formula and put them higher, and DFT didn't calculate them, so one may still be lower."]}, "run_times": {"this_property": ["r²SCAN DFPT Γ-point phonons, permittivity and Born charges with their ground state (46 atoms, 3×3×3 k-mesh, further k-points of its own for the field's response): 93 s on 16 vCPUs (AMD EPYC).", "r²SCAN single point with Berry-phase polarisation (46 atoms, 3×3×3 k-mesh): 22 s on 4 vCPUs (AMD EPYC).", "r²SCAN single point with Berry-phase polarisation, 2 runs (46 atoms, 3×3×3 k-mesh): 14 to 15 s each on 16 vCPUs (AMD EPYC).", "Together these used 34 vCPU-minutes."]}}